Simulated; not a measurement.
{"material": "amorphous Si₅₃Zn₃₁Zr₁₆ oxide", "family": "silicate glasses and oxynitrides", "design": {"base": "Si", "second": "Zr", "second_percent": 16, "third": "Zn", "third_percent": 31, "fourth": null, "fourth_percent": 0, "nitrogen": 0}, "nominal_atomic_percent": {"O": 62.83, "Si": 19.7, "Zn": 11.52, "Zr": 5.95}, "method": "The learned potential PET-MAD-S 1.6 cooled 6 melts of about 101 atoms (starting temperature 3700 to 4300 K) at 82 to 95 K/ps, with its pressure corrected to DFT's, to 45% of their starting temperature, and then to 300 K in a few ps. r²SCAN+rVV10 then relaxed each glass's atoms and volume at 0 K. Springs kept the hot anions from pairing. So fast a quench leaves more disorder than a real glass has, and the composition may really crystallise or unmix. VASP then calculated the cells in r²SCAN+rVV10 at one k-point, without spin. A cell counts as relaxed if no force is over 0.15 eV/Å. A learned potential proposes how the ions follow a strain or a field, and directions in which it slides are pinned. That can leave one cell's modulus a fifth too high. The moduli are Voigt's averages, an upper bound. Neighbours are counted within 1.32 times the cation's usual distance to its three nearest anions, and their means are over the cations. The mean bond length averages each kind of bond's median. The formation energy is from the elements' crystals and molecules, whose runs had their own cutoff and k-meshes, with no correction. The electrons' responses are plain r²SCAN's. The spectrum is of independent electrons on a finer mesh, with the empty bands raised by HSE06's shift. Tauc's line is fitted where α is 30,000 to 200,000 per cm, and no gap is given where it ends well below the cells' lowest transitions. The index is at 633 nm, from ε∞ in a finite field, with that spectrum's dispersion.", "check_against_measurements": {"summary": "Against measurements on dense films and bulk glasses of oxides and oxynitrides, this method's mean error, and its root-mean-square error in a change, were: density 1% low and 5% (45 cases); Young's modulus 18% low and 21% (29 cases); index 1% high and 3% (34 cases); dielectric constant κ 3% low and 37% (76 cases); Tauc gap 13% low and 23% (31 cases, and 1 with no value). Over amorphous materials of all sorts, they were 1% high and 2% for 50 bond lengths, and 1% high and 13% for 53 coordination numbers. No formation energy or thermal conductivity was compared.", "properties": {"density": {"bar": "met", "least_change_taken_as_resolved": "12%"}, "Young's modulus": {"bar": "missed, with an error in a change of 21% (23% among films), against a bar of 11% and 64% for predicting no change", "least_change_taken_as_resolved": "26%"}, "refractive index": {"bar": "missed, with an error in a change of 4.1% among films, against a bar of 3.5% and 19% for predicting no change", "least_change_taken_as_resolved": "7%"}, "dielectric constant κ": {"bar": "missed, with an error in a change of 37% (45% among films), against a bar of 15% and 90% for predicting no change", "least_change_taken_as_resolved": "57%"}, "Tauc gap": {"bar": "missed, with an error in a change of 23%, against a bar of 9% and 39% for predicting no change", "least_change_taken_as_resolved": "26%"}, "mean bond length": {"bar": "missed, with an error in a change of 2.7% among films, against a bar of 2% and 22% for predicting no change", "least_change_taken_as_resolved": "4%"}, "mean coordination number": {"bar": "missed, with an error in a change of 13% (15% among films), against a bar of 10% and 69% for predicting no change", "least_change_taken_as_resolved": "17%"}}}, "density_g_per_cm3": {"mean": 3.509, "standard_error": 0.078, "cells": 6}, "youngs_modulus_gpa": {"mean": 74.135, "standard_error": 3.447, "cells": 6}, "refractive_index": {"mean": 1.704, "standard_error": 0.017, "cells": 4}, "static_dielectric_constant": {"mean": 8.539, "standard_error": 0.723, "cells": 4}, "tauc_gap_ev": {"mean": 5.336, "standard_error": 0.206, "cells": 4}, "mean_coordination": {"mean": 4.296, "standard_error": 0.04, "cells": 6}, "mean_bond_length_angstrom": {"mean": 1.83, "standard_error": 0.005, "cells": 6}, "formation_energy_ev_per_atom": {"mean": -2.736, "standard_error": 0.009, "cells": 6}, "reuss_lower_bound_on_youngs_modulus_gpa": 65.664, "neighbours": {"O": {"Si": {"number": 1.262, "median_distance_angstrom": 1.627}, "Zn": {"number": 0.733, "median_distance_angstrom": 1.976}, "Zr": {"number": 0.547, "median_distance_angstrom": 2.103}}, "Si": {"O": {"number": 4.017, "median_distance_angstrom": 1.627}}, "Zn": {"O": {"number": 4.0, "median_distance_angstrom": 1.976}}, "Zr": {"O": {"number": 5.806, "median_distance_angstrom": 2.103}}}, "spectrum": {"note": "Near and below the gap it includes the defect states that so fast a quench leaves.", "photon_energy_ev": [4.3, 4.8, 5.3, 5.8, 6.3, 6.8, 7.3, 7.8, 8.3], "epsilon_2": [0.0, 0.005, 0.04, 0.145, 0.438, 0.909, 1.468, 1.82, 1.884]}, "notes_on_the_results": {"remarks": ["HSE06's highest filled and lowest empty levels at Γ, which may be a defect's, lie 4.74, 5.46, 4.78, 5.12 eV apart in the cells. It puts the six levels on each side of the gap 1.29 eV further apart, on average, than r²SCAN does.", "Tauc's line is fitted to the cells' mean r²SCAN spectrum of independent electrons, raised by that much, where α is 30,000 to 200,000 cm⁻¹. α first reaches 10,000 cm⁻¹ at 5.45 eV and 100,000 cm⁻¹ at 6.55 eV.", "The cells' own indices are 1.656, 1.701, 1.732, 1.727, and those cells' mean density is 3.563 g/cm³."]}, "run_times": ["melt and quench on the learned potential PET-MAD-S 1.6 (with VASP's single points, to correct its pressure), 6 runs (100 to 102 atoms): 3,096 to 11,561 s each on 4 vCPUs (AMD EPYC, Intel Xeon).", "r²SCAN+rVV10 relaxation in VASP, 6 runs (100 to 102 atoms): 821 to 1,945 s each on 16 vCPUs (AMD EPYC, Intel Xeon).", "r²SCAN response to a field in VASP, 4 runs (100 to 102 atoms): 1,088 to 3,274 s each on 16 vCPUs (AMD EPYC, Intel Xeon).", "r²SCAN response to a field in VASP (again, by damped steps, as the Born charges had missed their sum rule) (102 atoms): 3,905 s on 16 vCPUs (AMD EPYC).", "r²SCAN+rVV10 force constants in VASP, 4 runs (100 to 102 atoms): 1,039 to 1,553 s each on 16 vCPUs (AMD EPYC).", "r²SCAN+rVV10 elastic constants in VASP, 6 runs (100 to 102 atoms): 1,652 to 3,246 s each on 16 vCPUs (AMD EPYC, Intel Xeon).", "HSE06 levels in VASP, 4 runs (100 to 102 atoms): 237 to 284 s each on 16 vCPUs (AMD EPYC, Intel Xeon).", "r²SCAN optical spectrum in VASP, 4 runs (100 to 102 atoms): 451 to 1,271 s each on 16 vCPUs (AMD EPYC, Intel Xeon)."]}